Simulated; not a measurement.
{"film": "amorphous In–Ga–Zn oxide (In:Ga:Zn = 1:4:1)", "defect": "one or two trapped holes", "series": "Trapped holes in amorphous In–Ga–Zn oxide (In:Ga:Zn = 1:4:1), from site to site", "method": "Plane-wave PAW DFT in our DFT code, at the one k-point (¼, ¼, ¼) and at the film's own fixed lattice. r²SCAN found the structures, with the middle of a smooth cutoff at 330 eV in the searches and then at 540 eV. HSE06, DD-PBE0 and HISS are single points at those structures, at 510 eV. DD-PBE0 has 1/ε∞ = 0.294 of exact exchange, by the film's calculated ε∞, and HISS is a double range-separated hybrid. An even number of electrons was relaxed without spin, and then tested for a lower magnetic state in r²SCAN, but not in the hybrids. \"HSE06, relaxed\" is no single point, but has each structure converged again in HSE06. At each charge DFT relaxed starting structures about the site. Where a first round of those gave a form of the wanted sort, with an even number of electrons, a learned potential proposed more. The lowest form of that sort was taken, which needn't be the lowest in the cell. Where hops were searched, it then settled, step by step, into any lower minimum that it reaches with its charge kept, either over less than 0.2 eV or, if that minimum is no hop away, by a way no higher than its lowest hop. The film wasn't annealed about it. No atom comes or goes, and charge 0 is the perfect film. At +2 two O are bonded, as a peroxide. The first starts lay within about 3.5 Å of the chosen O, and were followed wherever they relaxed to. At +1 one hole is trapped, within 4.2 Å of the chosen O, and may lie on other atoms. A single hole counts as trapped if two atoms have at least 0.45 of its spin in r²SCAN, by Hirshfeld's moments. r²SCAN tends to spread a hole, and to distort the film too little about it. It may find none where a hybrid would, and the hybrids' single points may bind one too weakly. That, or a missed form, would make the correlation energy U too low. So a hole was also relaxed in HSE06 directly, with the metals pushed back from one O near the defect, and the spin set there. It began from r²SCAN's lowest minimum, or from the form with no hole, and r²SCAN's starts may include its result. In \"HSE06, relaxed\", levels and comparisons between sites take the lower of the two forms, unless that hole went over 4.2 Å away. Where it's over 0.1 eV the lower, those comparisons leave out the other methods' values that involve this charge, as a film's means always do. They leave out those values in every method where HSE06's hole didn't stay at the defect, and r²SCAN's lies over 0.2 eV above one that spread or went elsewhere. A formation energy has the Fermi level at the same method's conduction edge and has Kumagai and Oba's correction for a charge's images. A level (q/q′) is the Fermi level at which those charges' lowest forms tie. Unless they say otherwise, levels are counted from the same method's conduction edge in the perfect cell, with its atoms at rest, so a positive one is in the band. The valence edge is that cell's highest filled level, and a level under it means that the holes would rather be in the band. Two charges' forms may lie at different places, and what is calculated from both then includes the energy of that move. The edges are from a 2×2×2 mesh through Γ. Electrons that spread over more than a quarter of the atoms are the band's, and give no value. Atoms' charges and spins, lengths and harmonic wavenumbers are r²SCAN's, the last with all but the defect's own atoms held. A free energy adds the ideal gases, those atoms' modes and an O₂'s spin states, less the chosen O's three modes for each O of the film that those atoms include or replace, and no other change in the film's vibrations or edges. To see whether the glass itself had relaxed, each of r²SCAN's forms was undone and relaxed, which can miss a gain. A form one hop away wasn't, and may include one. It's the end of a hop that was recorded, and others may end lower. In, Ga and Zn count as bonded to O, F or N within 2.65, 2.35 and 2.5 Å, and to Cl within 0.35 more. Two anions are bonded within 2.1 Å, or 2.3 with Cl. A metal's count of O leaves out an added O₂. Its bond to O is broken or made if it passes that length by 0.15 Å on both sides. Coordinates are in Å from the middle of the defect's anions, or from the O that has most of a lone hole, as are a form's distances to the chosen site and to other forms. The film's change leaves out any atom that is added or taken out, with its bonds.", "film's_making": "The film is modelled by 8 cubic, periodic and stoichiometric cells of 174 atoms, with no surface and no hydrogen of their own. A learned potential cooled each from a melt, at 10 K/ps from 1,900 to 700 K, at no pressure. r²SCAN relaxed the cells to zero pressure, though a cube keeps a shear stress of about 1 GPa, and aged them: it put a vacancy (neutral, and +2) or a proton at each O, or a hydride beside each metal atom, relaxed, undid that and relaxed again, and kept any form that was over 0.04 eV lower with no O–O or metal–metal bond. A wider search can still find lower ones. A sputtered or ALD film isn't made so, and its structure may differ.", "known_errors": "At 30 sites of ten such defects in three compositions, r²SCAN's search was repeated with up to twice the starts and other random shakes. Of their 55 forms, 51 kept their energy within 0.05 eV. The other four differed by 0.3 to 0.5 eV (20 to 35% of r²SCAN's mean gap), two each way, so a search can miss a lower form. In cells four times as large, relaxed again in r²SCAN at the lower cutoff and with no new search, 55 formation energies moved by 0.13 eV, and 39 levels by 0.12 (root mean squares; both about 9% of that gap). Those of charged added O, of two holes and of two trapped electrons moved by up to 0.5. One lone hole spread further there. At the same structures, 16 r²SCAN levels differed in VASP by 0.04 eV, and 47 formation energies by 0.08 (root mean squares; 3 and 6% of that gap). From each method's conduction edge, 27 two-electron levels of added O, and of N, F or Cl in an O's place, lay on average 0.60 eV higher in r²SCAN than in the RPA with G₀W₀'s edge, and 0.42 higher in HSE06 (20 and 14% of G₀W₀'s gap). DD-PBE0's and HISS's differed from the RPA's by 2 and 4% of it (root mean squares).", "lab_check": "No energy or level of this defect in an amorphous film was compared with a measurement, so those and their trends with composition are unchecked. We found no sound measured energy of a peroxide of In, Ga or Zn. In crystals, the enthalpies of making Li₂O₂, SrO₂ and BaO₂ from their metals' oxides and O₂ were compared with measured ones, at 298 K and with r²SCAN's harmonic modes. HSE06's were too high by 0.29 eV for each added O (a root mean square; 49% of their size), which misses our bar of 0.2 eV, DD-PBE0's by 49%, HISS's by 41% and r²SCAN's by 27%. HSE06's changes between metals were off by 17% of the measured changes, within our bar of 50%. In crystalline β-Ga₂O₃ a spin resonance is put down to a hole that traps itself on one O, though that is disputed. r²SCAN's search found none there, which is a miss. HSE06's direct relaxation was added after that, and so doesn't count, but traps one, with its level 0.14 eV (3% of the gap) over the valence edge. HSE06's gap of amorphous InGaZnO₄ is 21% under measured ones, and DD-PBE0's and HISS's are 8 to 9% over.", "cell": {"atoms": "In12 Ga48 Zn12 O102", "side_Å": 12.86, "film's_density_g/cm³": 5.53}, "site": "cell 5, site 171, an O that was chosen for having the largest share of its cell's highest filled level in r²SCAN", "that_O_in_the_perfect_film": {"its_metals_(and_how_many_O_each_has)": "Ga at 1.84 Å (4 O), Zn at 2.04 Å (5 O), Ga at 2.18 Å (5 O), In at 2.27 Å (6 O)", "Bader_charge_e": -1.31, "electron's_potential_energy_over_the_mean_at_O_eV": 0.47, "atoms_within_3.5_Å_of_it_xyz": "O 0.00 0.00 0.00; Ga -0.25 1.44 -1.12; Zn -1.02 -0.13 1.77; Ga 0.13 -1.90 -1.06; In 1.90 0.31 1.21; O 0.15 -2.68 0.62; O 1.75 -1.33 -1.70; O -1.63 -1.54 -1.69; O 2.43 1.41 -0.55; O 0.68 -0.35 2.78; O -2.08 1.30 -1.63; O -2.63 -1.05 0.84; O -1.48 1.90 1.82; O 0.67 1.20 -2.76; O 0.24 3.06 -0.44; Ga -3.07 0.16 -0.57; Ga 2.29 0.37 -2.20; O 2.81 -1.59 1.00"}, "cell's_gap_eV": {"r²SCAN": 1.69, "HSE06": 2.87, "DD-PBE0": 4.02, "HISS": 3.81, "HSE06, relaxed": 2.9}, "calculated_static_permittivity_in_the_correction": 11.9, "charges": [{"charge": "+2", "starting_structures": "51, of which 5 shared their charge with a band, or had no bond to hold it", "it_is": "a peroxide ion", "bonds": ["O–O at 1.495 Å"], "its_anions": [{"atom": "O", "its_metals_(and_how_many_O_each_has)": "In at 2.16 Å (4 O), Ga at 2.17 Å (6 O)", "Bader_charge_e": -0.67}, {"atom": "O", "its_metals_(and_how_many_O_each_has)": "Ga at 1.88 Å (4 O), Zn at 2.14 Å (4 O), Ga at 2.31 Å (6 O)", "Bader_charge_e": -0.75}], "from_the_chosen_site_Å": 4.37, "film's_change": {"furthest_move": "O by 1.40 Å", "move_over_0.5_Å": "4 O, 1 Ga, 1 In and 3 Zn", "bonds_broken": "3 In–O, 3 Ga–O and 4 Zn–O", "bonds_made": "1 In–O, 2 Ga–O and 3 Zn–O"}, "atoms_within_3.5_Å_xyz": "O -0.41 0.06 -0.62; O 0.41 -0.06 0.62; Ga -1.64 -1.11 0.73; Ga 1.67 -1.44 0.49; In 0.76 1.33 -1.92; O -1.99 0.60 1.48; Zn 0.58 1.55 2.02; Ga -1.88 1.90 0.17; O -0.30 2.67 -0.51; O -0.98 -2.57 -0.31; O 2.65 0.59 -1.46; O 1.94 -2.44 -0.94; O 2.17 2.36 1.17; Zn 0.30 -2.81 -1.99; O 1.21 -2.64 1.89", "its_own_atoms'_wavenumbers_cm⁻¹": [864, 554, 437, 276, 238, 207], "formation_energy_eV": {"r²SCAN": 3.2, "HSE06": 3.65, "DD-PBE0": 4.65, "HISS": 4.63, "HSE06, relaxed": 3.69}, "of_which_the_images'_correction_in_r²SCAN_eV": 0.38}, {"charge": "+1", "starting_structures": "11, of which 9 spread the hole over many atoms and 1 trapped their charge on other atoms", "atoms_with_at_least_0.1_of_the_hole's_spin": [{"atom": "O", "its_metals_(and_how_many_O_each_has)": "Ga at 2.07 Å (6 O), In at 2.12 Å (5 O), Ga at 2.15 Å (5 O)", "Bader_charge_e": -0.9, "spin": 0.63}, {"atom": "O", "its_metals_(and_how_many_O_each_has)": "Ga at 1.82 Å (4 O), Zn at 2.02 Å (4 O), Ga at 2.03 Å (6 O)", "Bader_charge_e": -1.18, "spin": 0.24, "from_the_first_Å": 2.26}], "from_the_chosen_site_Å": 4.07, "film's_change": {"furthest_move": "Ga by 1.28 Å", "move_over_0.5_Å": "1 Ga, 4 O, 3 Zn and 1 In", "bonds_broken": "2 In–O, 3 Ga–O and 4 Zn–O", "bonds_made": "2 In–O, 3 Ga–O and 3 Zn–O"}, "atoms_within_3.5_Å_xyz": "O 0.00 0.00 0.00; Ga -0.38 -1.17 1.67; In 1.75 0.86 -0.82; Ga -0.79 1.68 1.09; O 1.46 -0.30 1.71; O -2.15 1.36 -0.15; O 0.81 2.46 0.48; O -0.97 0.48 2.48; O 0.17 -2.78 0.69; O -1.89 -0.54 -2.27; Ga -1.92 1.28 -1.96; O -2.22 -1.76 1.08; O 1.94 -1.28 -2.06; O -0.43 2.28 -2.41; Zn 1.41 -2.98 -0.93; Ga -1.47 -3.15 -0.22", "formation_energy_eV": {"r²SCAN": 1.52, "HSE06": 1.96, "DD-PBE0": 2.48, "HISS": 2.55, "HSE06, relaxed": 1.98}, "of_which_the_images'_correction_in_r²SCAN_eV": 0.04, "the_hole_as_it_relaxed_in_HSE06_directly,_with_that_method's_lengths_and_spins": {"atoms_with_at_least_0.1_of_the_hole's_spin": [{"atom": "O", "its_metals_(and_how_many_O_each_has)": "Ga at 2.10 Å (6 O), In at 2.11 Å (5 O), Ga at 2.18 Å (5 O)", "spin": 0.7}, {"atom": "O", "its_metals_(and_how_many_O_each_has)": "Ga at 1.82 Å (4 O), Ga at 2.02 Å (6 O), Zn at 2.03 Å (4 O)", "spin": 0.23, "from_the_first_Å": 2.22}], "from_the_chosen_site_Å": 4.03, "from_the_other_charges'_forms_Å": {"+2": 1.4}, "film's_change": {"furthest_move": "Ga by 1.29 Å", "move_over_0.5_Å": "1 Ga, 4 O, 3 Zn and 1 In", "bonds_broken": "3 In–O, 3 Ga–O and 4 Zn–O", "bonds_made": "1 In–O, 3 Ga–O and 3 Zn–O"}, "formation_energy_eV": {"HSE06, relaxed": 1.98}}}], "between_the_charges'_forms_in_r²SCAN_Å": {"+2 and +1": 1.5}, "levels_from_the_conduction_edge_eV": {"(+2/0)": {"r²SCAN": -1.6, "HSE06": -1.82, "DD-PBE0": -2.32, "HISS": -2.32, "HSE06, relaxed": -1.84}, "(+2/+1)": {"r²SCAN": -1.68, "HSE06": -1.69, "DD-PBE0": -2.17, "HISS": -2.09, "HSE06, relaxed": -1.71}, "(+1/0)": {"r²SCAN": -1.52, "HSE06": -1.96, "DD-PBE0": -2.48, "HISS": -2.55, "HSE06, relaxed": -1.98}}, "those_levels_over_the_valence_edge_eV": {"(+2/0)": {"r²SCAN": 0.09, "HSE06": 1.05, "DD-PBE0": 1.69, "HISS": 1.49, "HSE06, relaxed": 1.06}, "(+2/+1)": {"r²SCAN": 0.01, "HSE06": 1.18, "DD-PBE0": 1.84, "HISS": 1.73, "HSE06, relaxed": 1.19}, "(+1/0)": {"r²SCAN": 0.17, "HSE06": 0.91, "DD-PBE0": 1.54, "HISS": 1.26, "HSE06, relaxed": 0.92}}, "correlation_energy_U,_the_second_electron's_level_less_the_first's_eV": {"r²SCAN": 0.16, "HSE06": -0.27, "DD-PBE0": -0.3, "HISS": -0.46, "HSE06, relaxed": -0.27}, "notes": ["At charge +2, the film doesn't go back once the defect is undone, but in r²SCAN stays 0.23 eV over where it began.", "At charge +1, the film doesn't go back once the defect is undone, but in r²SCAN stays 0.23 eV over where it began."], "note_on_the_runs": "A run of rough relaxations has up to four, with the time of all and the steps of the longest.", "run_times": ["rough r²SCAN relaxations of a search, in our DFT code, 33 runs (174 atoms): 72 to 1,708 s each on 4 vCPUs (AMD EPYC, Intel Xeon).", "relaxations with a learned potential, and not DFT (174 atoms): 8 s on one shared H100.", "r²SCAN relaxation and single point, in our DFT code, 5 runs (174 atoms): 209 to 746 s each on 8 vCPUs (AMD EPYC, Intel Xeon).", "single points in HSE06, DD-PBE0, HISS, with the search for lower states, in our DFT code, 3 runs (174 atoms): 41 to 96 s each on one H100.", "HSE06 relaxation and single point, in our DFT code, 4 runs (174 atoms): 23 to 49 s each on one H100.", "r²SCAN force constants by finite differences, in our DFT code, 2 runs (174 atoms): 536 to 1,696 s each on 8 vCPUs (Intel Xeon).", "single points in r²SCAN, HSE06, DD-PBE0, HISS, with the search for lower states, in our DFT code (174 atoms): 129 s on one H100.", "single points in HSE06, with the search for lower states, in our DFT code (174 atoms): 39 s on one H100."]}